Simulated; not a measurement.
{"material": "amorphous As₂₅Sn₇Se₆₈", "nominal_atomic_percent": {"As": 25.0, "Se": 68.0, "Sn": 7.0}, "how_its_cells_were_made": "A learned potential (a NEP) cooled 6 melts of about 100 atoms (starting temperature 1200 K) at 0.7 K/ps, under 0.3 GPa, and another, PET-MAD, annealed them. VASP, in r²SCAN+rVV10 without spin, then relaxed each glass's atoms and volume at 0 K. The melts were cooled under a load, which was chosen to bring six trial glasses near their measured densities. So fast a quench leaves more disorder than a real glass has, and the composition may really crystallise or unmix.", "cell": "Number 2 of 6. One cell's values scatter about the glass's.", "atoms_in_the_cell": {"As": 26, "Se": 70, "Sn": 7}, "structure": {"method": "A learned potential's quench, last relaxed in r²SCAN+rVV10 by our DFT code.", "cubic_cell_side_angstrom": 14.539, "positions_angstrom": {"As": [[0.73, 10.68, 3.59], [9.14, 6.24, 9.57], [2.07, 14.23, 2.87], [6.22, 8.96, 14.09], [10.4, 4.13, 7.2], [8.36, 0.56, 1.73], [2.34, 3.34, 3.11], [3.3, 13.66, 14.25], [1.68, 14.42, 11.09], [10.15, 12.94, 3.97], [1.55, 6.48, 6.96], [11.75, 4.56, 0.45], [7.51, 11.55, 6.12], [0.32, 12.68, 6.28], [9.51, 1.61, 9.61], [4.49, 11.14, 7.21], [10.94, 7.97, 12.11], [4.91, 4.8, 1.28], [4.58, 10.2, 10.93], [8.73, 6.81, 4.94], [8.34, 12.94, 9.37], [5.77, 2.01, 10.78], [5.85, 7.87, 3.11], [1.36, 8.08, 10.24], [1.91, 9.64, 5.55], [8.29, 11.69, 0.77]], "Se": [[12.27, 7.33, 2.97], [13.69, 13.81, 1.08], [7.98, 13.93, 3.8], [3.91, 10.77, 4.86], [4.04, 3.16, 12.02], [9.17, 6.3, 11.97], [12.92, 6.58, 12.08], [10.24, 7.94, 6.47], [11.55, 3.01, 11.56], [1.36, 12.95, 12.99], [2.42, 7.37, 4.88], [0.46, 9.55, 0.08], [6.81, 6.24, 1.58], [2.98, 0.21, 6.48], [2.55, 12.93, 9.34], [0.59, 3.47, 8.75], [5.81, 13.13, 6.9], [7.26, 2.36, 5.82], [2.56, 1.12, 1.0], [5.35, 11.02, 13.09], [13.43, 14.47, 3.33], [2.96, 7.91, 8.44], [7.57, 0.52, 8.58], [13.17, 11.2, 11.34], [11.32, 5.22, 9.17], [9.02, 12.84, 13.28], [0.92, 8.74, 2.21], [7.69, 2.2, 12.29], [13.96, 14.38, 10.33], [6.71, 6.7, 6.28], [14.08, 7.84, 7.15], [12.62, 9.51, 14.52], [10.4, 11.6, 1.94], [10.64, 5.82, 2.19], [8.55, 9.46, 14.43], [5.17, 14.25, 11.41], [6.13, 8.35, 10.43], [3.8, 0.64, 4.31], [10.33, 13.94, 10.3], [9.45, 12.22, 7.31], [7.76, 2.88, 2.22], [5.25, 9.69, 1.62], [0.74, 2.64, 12.9], [11.41, 1.25, 13.15], [4.45, 4.33, 3.63], [1.4, 5.79, 11.0], [13.55, 0.13, 6.62], [8.75, 3.33, 4.26], [12.25, 4.24, 5.68], [6.11, 0.21, 0.93], [13.38, 6.23, 14.34], [4.04, 4.07, 7.93], [13.17, 3.25, 1.9], [5.44, 6.5, 11.66], [3.02, 12.32, 1.7], [11.33, 10.81, 9.96], [6.53, 9.88, 7.56], [3.26, 6.54, 1.15], [12.27, 11.57, 13.48], [8.0, 8.77, 3.76], [1.0, 3.84, 5.08], [0.75, 11.71, 8.47], [1.5, 5.01, 1.48], [12.87, 11.31, 6.38], [11.34, 8.44, 9.76], [12.96, 10.25, 4.25], [10.95, 1.85, 7.65], [2.77, 9.07, 11.96], [11.16, 0.55, 3.55], [7.77, 4.18, 9.48]], "Sn": [[7.05, 14.42, 13.12], [13.58, 1.59, 14.5], [0.93, 1.84, 6.75], [6.51, 4.37, 7.24], [3.77, 5.08, 10.31], [12.36, 6.8, 5.51], [13.91, 2.35, 10.73]]}}, "density": {"method": "The volume that VASP's r²SCAN+rVV10 gave after the learned potential's quench.", "known_error": "It was about 4% under the measured density in 32 chalcogenide glasses and films.", "g_per_cm3": 4.49}, "thermal_conductivity": {"method": "Calculated by the harmonic theory of Allen and Feldman, in r²SCAN+rVV10 without spin, by our plane-wave PAW DFT code. That relaxed the cell's atoms again at its volume, to 0.003 eV/Å, and found its force constants by perturbation theory, at 300 eV and Γ. They were interpolated to 4×4×4 wavevectors, with the long-ranged forces of the Born charges. A mode's diffusivity sums its couplings to the others by the heat flux, and we gave that sum's delta function a Gaussian's standard deviation of 0.35 meV, which is four spacings of the lower half of the modes. The modes have Bose–Einstein statistics, and the structure is frozen at every temperature. Anharmonicity, the long free paths of sound waves, any electrons' heat and a film's interfaces are left out.", "known_error": "It usually reads low, and it failed its check on changes. For about 35 chalcogenide glasses and films at room temperature, it gave a median of about 0.75 of the measured value, and 0.6 to 1.15 for eight in ten. Most bulk selenides read about 0.7, as did Ge₂Sb₂Te₅, the best-measured film, while one laboratory's films and two Te-rich glasses mostly read high. It followed the changes among bulk Ge–Ga–Se glasses, but among like tellurides it did worse than assuming none. Other temperatures are unchecked, and many such glasses soften or crystallise below 600 K.", "at_300_k_w_per_m_k": 0.154, "along_x_y_and_z_at_300_k_w_per_m_k": [0.132, 0.149, 0.18], "by_temperature_w_per_m_k": {"100 K": 0.139, "150 K": 0.147, "200 K": 0.151, "250 K": 0.153, "300 K": 0.154, "400 K": 0.155, "500 K": 0.156, "600 K": 0.156}}, "dielectric_response": {"method": "Perturbation theory in r²SCAN+rVV10 by our DFT code, on one shifted k-point, with the ions' part from the harmonic modes at Γ. One soft mode can dominate that part in a cell.", "known_error": "These weren't checked against measurements, and defect levels in a quenched cell's gap can inflate them. In 99 chalcogenide cells the electronic constant was a median 6% above that of a method in VASP, and the static one 9%.", "electronic_dielectric_constant": 7.89, "static_dielectric_constant": 10.8, "mean_born_charges_e": {"As": 1.7, "Se": -0.93, "Sn": 3.0}}, "run_times": ["r²SCAN+rVV10 relaxation, perturbation theory with a field and Allen–Feldman sums in our DFT code (103 atoms): 1,153 s on 16 vCPUs (AMD EPYC)."]}